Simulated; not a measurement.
{"formula": "TlBaNpS4", "space_group": "I4mm", "property": "Bader charges", "method": {"name": "r²SCAN+rVV10, with Bader's analysis of the density", "program": "our DFT code", "known_error": "In our tests on over 100 crystals, our DFT code's and VASP's mean charges of an element differed by 0.01 e in the median, and by about 0.3 e at most, in perchlorates, where our DFT code's match a calculation with all the electrons."}, "notes": ["Sites are numbered by element in the order of the structure's list, and are given only where an element's atoms differ by 0.05 e or more.", "A Bader charge is not an oxidation state: in a salt it's usually smaller, and in an alloy it also counts how the atoms share the space.", "Our own script averages the atoms' charges, and gives any maximum of the density on a bond between two like atoms of a non-metal or metalloid to those atoms.", "The values leave out spin–orbit coupling.", "The remaining notes are on the crystal's structure and ground state.", "A partly filled 5f shell has several states in r²SCAN, and a calculation can end in one that is up to 0.1 eV per atom above the lowest, with another gap and another ranking of the magnetic orders.", "The ground state's moments on neptunium are the spins alone, without the orbital moments that spin–orbit coupling brings. The real moments on neptunium, and their order, may be quite different, or they may vanish.", "r²SCAN puts the filled 5f levels of neptunium too high and the empty ones too low, so the real gap may be much wider than r²SCAN's.", "The ground state's two gaps alone don't show whether spin–orbit coupling has inverted the bands.", "With spin–orbit coupling a gap in r²SCAN+rVV10 is usually too narrow, unless the bands are inverted, so it needn't be nearer the real one than the gap without.", "r²SCAN+rVV10 can choose the wrong magnetic order, or give one to a crystal that really has none."], "caution": "The crystal's structure or ground state is in some doubt; see the notes after the results.", "structure": {"cell": {"a": 5.187, "c": 15.464}, "sites": [["Tl", "2a", 0, 0, 0], ["Ba", "2a", 0, 0, 0.2785], ["Np", "2a", 0, 0, 0.639], ["S", "2a", 0, 0, 0.4782], ["S", "2a", 0, 0, 0.8037], ["S", "4b", 0, 0.5, 0.1473]], "relaxed_in": "r²SCAN+rVV10", "starting_structure": "a calculated one from the Alexandria database"}, "values": {"mean_charges_e": {"Tl": 0.67, "Ba": 1.54, "Np": 2.01, "S": -1.05}, "charges_of_unlike_sites_e": {"S1": -0.99, "S2": -1.04, "S3": -1.09}, "mean_basin_volumes_Å3": {"Tl": 32.7, "Ba": 29.2, "Np": 17.4, "S": 32.1}}, "ground_state": {"method": "r²SCAN+rVV10", "program": "our DFT code", "energy_above_hull_meV_per_atom": 151, "magnetic_order": "antiferromagnetic", "kind_of_order_is_decided_in_this_method": false}, "notes_on_the_results": {"notes": ["The remaining notes are on the crystal's structure and ground state.", "The magnetic order is undecided, since the states that were compared may fill their orbitals differently.", "In its magnetic order, a distortion strains the crystal by up to 0.5% and shifts atoms by up to 0.03 Å, which is averaged out in the structure that is given."]}, "run_times": {"this_property": ["Our DFT code, r²SCAN+rVV10 single point with Bader charges (14 atoms, 108 k-points, spin-polarised): 2.6 min on 16 vCPUs (Intel Xeon)."]}}